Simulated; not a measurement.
{"formula": "PtAs2", "space_group": "Pa-3", "property": "sound speeds, the Debye temperature, and rough estimates of the thermal conductivity", "method": {"name": "Christoffel's equation for sound, starting from the crystal as relaxed in revPBE+D3", "program": "dft", "run_in": "revPBE+D3", "by_quantity": ["Debye temperature, longitudinal speed of sound, transverse speed of sound: revPBE+D3, from the elastic constants"], "in_general": "The elastic constants, from strained cells in the ground state's own method, give the speeds and the Debye temperature. Cahill's model gives the conductivity of a glass, and Slack's formula a rough one for the crystal, with no scattering calculated and the anharmonicity guessed from Poisson's ratio. In our test on 51 measured crystals, with r²SCAN's elastic constants, Slack's was typically off by a factor of 2.6, either way. The ground state's own program gives the stresses. Our own scripts fit the elastic constants to them, and apply the published formulas."}, "structure": {"cell": {"a": 5.957}, "sites": [["Pt", "4a", 0, 0, 0], ["As", "8c", 0.3831, 0.3831, 0.3831]], "relaxed_in": "revPBE+D3", "starting_structure": "a measured one from the Crystallography Open Database"}, "values": {"longitudinal_sound_speed_of_a_polycrystal_in_km/s": 5.12, "shear_sound_speed_of_a_polycrystal_in_km/s": 2.94, "Debye_mean_of_the_sound_speeds_in_km/s": 3.24, "highest_sound_speed_in_any_direction_in_km/s": 5.54, "lowest_sound_speed_in_any_direction_in_km/s": 2.63, "acoustic_impedance_of_a_polycrystal_in_MRayl": 55.5, "Debye_temperature_from_the_elastic_constants_in_K": 371, "least_lattice_thermal_conductivity_at_300_K_by_Cahill's_model_in_W/(m_K)": 0.82, "lattice_thermal_conductivity_at_300_K_by_Slack's_formula_in_W/(m_K)": 13.5}, "notes_on_the_results": {"notes": ["Sound, from the elastic constants by the DFT code's revPBE+D3: in a polycrystal 5.12 km/s lengthwise and 2.94 in shear, from a bulk modulus of 159 GPa, a shear modulus of 93.7 GPa and a density of 10.84 g/cm³. Its acoustic impedance is 55.5 MRayl.", "The three waves' speeds in km/s are 5.54, 2.63 and 2.63 along a. Over all directions they range from 2.63 to 5.54.", "Debye temperature: 371 K, from a mean speed of 3.24 km/s, which is over the single crystal's directions and weights the slowest waves most.", "Cahill's model gives 0.82 W/(m K) at 300 K for the conductivity that its lattice would have as a glass, which is roughly the least that it could have.", "Slack's formula gives 13 W/(m K) at 300 K, for 12 atoms in the primitive cell and a Grüneisen parameter of 1.52, which is only guessed from Poisson's ratio, 0.25. No scattering of phonons was calculated."]}, "run_times": {"this_calculation": ["revPBE+D3 relaxation in a fixed cell for the elastic constants, 2 runs (12 atoms, 12×12×12 k-mesh, 4 steps): 3.1 to 3.5 min each on 16 vCPUs (Intel Xeon)."]}}